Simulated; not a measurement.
{"film": "amorphous In–Ga–Zn oxide (In:Ga:Zn = 1:1:4)", "defect": "one H in an oxygen vacancy", "series": "Single H atoms in oxygen vacancies in amorphous In–Ga–Zn oxide (In:Ga:Zn = 1:1:4), from site to site", "method": "Plane-wave PAW DFT in our DFT code, at the one k-point (¼, ¼, ¼) and at the film's own fixed lattice. r²SCAN found the structures, with the middle of a smooth cutoff at 330 eV in the searches and then at 540 eV. HSE06, DD-PBE0 and HISS are single points at those structures, at 510 eV. DD-PBE0 has 1/ε∞ = 0.272 of exact exchange, by the film's calculated ε∞, and HISS is a double range-separated hybrid. An even number of electrons was relaxed without spin, and then tested for a lower magnetic state in r²SCAN, but in the hybrids only at saddles with a narrow gap. \"HSE06, relaxed\" is no single point, but has each structure converged again in HSE06. At each charge DFT relaxed starting structures about the site, and for a full shell that stayed there a learned potential proposed more. The lowest form at the site was taken, which needn't be the lowest in the cell. Where hops were searched, it then settled, step by step, into any lower minimum that it reaches with its electrons kept, either over less than 0.2 eV or, if that minimum is no hop away, by a way no higher than its lowest hop. Values are for the settled form unless they say otherwise. Only forms with the H on metal were searched, and a hydroxyl beside trapped electrons may lie lower. Further electrons count as the defect's if a metal within 4.2 Å of the H has a good share of them, so their trap may be a new bond beside it. Some starts at −1 moved metals or an O by 1 to 3 Å to make room for one, and how fast such a form arises is unknown. The learned potential followed up only the first round of those starts, and only where that gave a new or lower form. A formation energy has the Fermi level at the conduction edge, counts O from ½O₂ and H from ½H₂ at rest, and has Kumagai and Oba's correction for a charge's images. A level (q/q′) is the Fermi level at which those charges tie. Levels are counted from the same method's conduction edge in the perfect cell, with its atoms at rest, so a negative one is in the gap and a positive one in the band. That edge is at Γ, from a 2×2×2 mesh. Electrons that spread over more than a quarter of the atoms are the band's, and give no value. Atoms' shares and charges, lengths and harmonic wavenumbers are r²SCAN's. A free energy adds the ideal gas and three modes for each atom that comes or goes, and no other change in the film's vibrations or edges. To see whether the glass itself had relaxed, each full shell's form was undone, with any missing O put back in the best of up to 25 holes. A form one hop away wasn't, and may include such a gain. It's the end of one of the lowest few hops, and others may end lower. In, Ga and Zn count as bonded to O within 2.65, 2.35 and 2.5 Å, and to H within 2.45, 2.2 and 2.25. A bond to O is broken or made if it passes that by 0.15 Å on both sides. Coordinates are in Å from the O, the vacant site, the H or the middle of two H.", "film's_making": "The film is modelled by 6 cubic, periodic and stoichiometric cells of 156 atoms, with no surface and no hydrogen of their own. A learned potential cooled each from a melt, at 10 K/ps from 1,900 to 700 K, at no pressure. 2 more of this film's cells were dropped for beginning to crystallise. r²SCAN relaxed the cells to zero pressure, though a cube keeps a shear stress of about 1 GPa, and aged them: it put a vacancy (neutral, and +2) or a proton at each O, or a hydride beside each metal atom, relaxed, undid that and relaxed again, and kept any form that was over 0.04 eV lower with no O–O or metal–metal bond. A wider search can still find lower ones. A sputtered or ALD film isn't made so, and its structure may differ.", "known_errors": "At 34 sites r²SCAN's search was repeated with twice the effort and another seed. Of their 60 forms, 49 kept their energy within 0.05 eV. Seven came out lower, by up to 0.4 eV (about 30% of r²SCAN's gap), and four higher, by up to 0.75. Forms in five compositions were relaxed again in cells eight times as large, in r²SCAN at the lower cutoff and with no new search. Some bare vacancies then gave their electrons to the band, and fell by 0.4 to 1.5 eV (30% of r²SCAN's gap or more), so the small cell can hold forms that a film wouldn't. They were all three neutral ones whose filled level lay within 0.3 eV of the conduction edge, three of 13 from there to 0.7, and seven of nine at +1 within 0.6, but none of 13 deeper forms. With electrons kept at the defect, 39 levels moved by 0.05 eV (root mean square; 4% of that gap), and 81 formation energies by 0.06, but 20 others, in which more than five atoms move over 0.5 Å, by 0.18 (15%). At the same structures, 16 r²SCAN levels differed in VASP by 0.04 eV, and 40 formation energies by 0.07 (root mean squares; 3 and 5% of the gap). From each method's conduction edge, 29 levels lay on average 0.57 eV higher in r²SCAN than in the RPA with G₀W₀'s edge, and 0.40 higher in HSE06 (19 and 14% of G₀W₀'s gap). DD-PBE0's and HISS's differed from the RPA's by 2 and 5% of it (root mean squares), though their gaps are 17% wider. Those tests were made before starts that rearrange the film were added at −1. With about twice the starts, that form's energy then stayed within 0.05 eV at 11 of 16 sites, fell at two, by up to 0.7 eV (about half of r²SCAN's gap), and rose at three, by up to 0.5. In cells eight times as large, 20 forms with two electrons trapped beside one H were relaxed again too. Five of the nine whose filled level lay over r²SCAN's conduction edge or within 0.3 eV of it gave them to the band, but none of 11 deeper ones. With their electrons kept, their levels moved by 0.05 eV (root mean square; 3% of r²SCAN's gap). ", "lab_check": "We found no measured thermodynamic level or formation energy of this defect in an amorphous film, so those and their trends with composition are unchecked. In crystalline ZnO, r²SCAN makes H on an O site a shallow donor, as is observed. Five of hydrogen's harmonic wavenumbers in crystalline ZnO and In₂O₃ were 5.3% from measured ones in r²SCAN (root mean square, with the stretches' anharmonicity taken out), which just misses our bar of 5%. This defect's two were 8% low and 5% high. HSE06's gap of amorphous InGaZnO₄ is 21% under measured ones, and DD-PBE0's and HISS's are 8 to 9% over.", "cell": {"atoms": "In12 Ga12 Zn48 O84", "side_Å": 12.49, "film's_density_g/cm³": 5.7}, "site": "cell 1, site 131 (Zn4), an O that was chosen at random, apart from its cell's others", "that_O_in_the_perfect_film": {"its_metals_(and_how_many_O_each_has)": "Zn at 1.97 Å (4 O), Zn at 1.99 Å (4 O), Zn at 1.99 Å (4 O), Zn at 2.08 Å (4 O)", "Bader_charge_e": -1.28, "electron's_potential_energy_over_the_mean_at_O_eV": -0.18, "atoms_within_3.5_Å_xyz": "O 0.00 0.00 0.00; Zn -0.88 -1.74 -0.25; Zn 0.32 1.17 -1.57; Zn -1.44 0.63 1.23; Zn 1.94 0.20 0.72; O 0.73 -2.88 -0.48; O 1.58 1.59 2.03; O -1.19 2.55 1.41; O 1.71 2.51 -0.85; O 1.50 0.20 -2.81; Zn 0.71 3.01 0.88; O -1.24 2.29 -1.94; O -1.18 0.04 3.09; O 3.23 -0.20 -0.76; O -1.47 -2.72 1.36; O -3.33 0.36 0.71; O -2.46 -2.02 -1.34; In 2.03 -1.77 -2.17"}, "cell's_gap_eV": {"r²SCAN": 1.2, "HSE06": 2.38, "DD-PBE0": 3.29, "HISS": 3.28, "HSE06, relaxed": 2.43}, "calculated_static_permittivity_in_the_correction": 12.2, "charges": [{"charge": "+1", "starting_structures": "28", "hydrogen_is": "H on metal", "hydrogen": [{"nearest_O_Å": 2.954, "its_metals": "Zn at 1.74 Å (3 O), Zn at 1.77 Å (3 O), Zn at 2.15 Å (3 O)", "Bader_charge_e": -0.45}], "from_the_chosen_site_Å": 0.51, "film's_change": {"furthest_move": "Zn by 1.40 Å", "move_over_0.5_Å": "2 Zn and 4 O", "bonds_broken": "2 In–O and 3 Zn–O", "bonds_made": "1 Ga–O and 4 Zn–O"}, "atoms_within_3.5_Å_xyz": "H 0.00 0.00 0.00; Zn -0.49 -1.66 -0.18; Zn -1.02 0.67 1.28; Zn 0.81 1.23 -1.56; O -0.75 2.29 -1.71; O 1.11 -2.76 -0.53; O -2.88 0.46 0.78; O -0.60 2.59 1.51; O -1.99 -1.95 -1.33; O -0.95 -2.65 1.45; O -0.64 0.11 3.11; O 1.98 0.14 -2.60; Zn 1.29 2.84 1.05; O 2.07 2.53 -0.72", "H's_wavenumbers_cm⁻¹": [1206, 991, 598], "formation_energy_eV": {"r²SCAN": 3.08, "HSE06": 3.23, "DD-PBE0": 3.66, "HISS": 3.94, "HSE06, relaxed": 3.25}, "of_which_the_images'_correction_in_r²SCAN_eV": 0.11, "to_add_for_a_free_energy_eV": {"note": "Those two gases can't be in equilibrium together. In H₂, water sets a far lower potential for O, which wasn't calculated."}}, {"charge": "0", "starting_structures": "9, of which 7 gave electrons to the conduction band and 1 trapped their charge elsewhere in the film", "hydrogen_is": "H on metal", "hydrogen": [{"nearest_O_Å": 2.886, "its_metals": "Zn at 1.74 Å (3 O), Zn at 1.83 Å (2 O), Zn at 1.93 Å (3 O)", "Bader_charge_e": -0.46}], "trapped_electrons": {"of_the_highest_filled_level": "Zn with 2 O has 20% (and gains 0.39 e), Zn with 4 O has 16% (and gains 0.24 e), Zn with 4 O has 6% (and gains 0.12 e)", "closest_of_those_metals": "Zn–Zn at 2.50 Å, against 2.68 in the perfect film"}, "from_the_chosen_site_Å": 0.56, "film's_change": {"furthest_move": "O by 1.61 Å", "move_over_0.5_Å": "13 O, 2 Zn, 3 Ga and 1 In", "bonds_broken": "2 In–O, 1 Ga–O and 8 Zn–O", "bonds_made": "3 In–O, 3 Ga–O and 6 Zn–O"}, "trapped_electrons'_Kohn–Sham_level_eV": {"r²SCAN": -0.11, "HSE06": -0.7, "DD-PBE0": -1.53, "HISS": -1.26, "HSE06, relaxed": -0.73}, "formation_energy_eV": {"r²SCAN": 5.04, "HSE06": 5.13, "DD-PBE0": 5.21, "HISS": 5.72, "HSE06, relaxed": 5.12}}, {"charge": "−1", "starting_structures": "105, of which 58 gave electrons to the conduction band, 8 trapped their charge elsewhere in the film and 4 went to another place or bonding", "hydrogen_is": "H on metal", "hydrogen": [{"nearest_O_Å": 2.934, "its_metals": "Zn at 1.67 Å (3 O), Zn at 1.79 Å (3 O), Zn at 2.16 Å (2 O)", "Bader_charge_e": -0.47}], "trapped_electrons": {"of_the_highest_filled_level": "Zn with 2 O has 19% (and gains 0.57 e), Zn with 3 O has 16% (and gains 0.45 e), Zn with 4 O has 9% (and gains 0.20 e)", "closest_of_those_metals": "Zn–Zn at 2.39 Å, against 3.05 in the perfect film"}, "from_the_chosen_site_Å": 0.52, "film's_change": {"furthest_move": "O by 1.89 Å", "move_over_0.5_Å": "11 O, 2 Zn and 3 Ga", "bonds_broken": "2 In–O, 2 Ga–O and 7 Zn–O", "bonds_made": "2 In–O, 3 Ga–O and 7 Zn–O"}, "atoms_within_3.5_Å_xyz": "H 0.00 0.00 0.00; Zn -0.58 -1.56 -0.09; Zn 0.68 1.20 -1.14; Zn -1.14 1.12 1.45; O 1.01 -2.72 -0.44; O -0.78 2.38 -1.53; O 1.83 0.20 -2.42; O -1.00 -2.49 1.58; O -2.12 -1.97 -1.15; O -2.97 0.45 0.96; O 2.06 2.42 -0.30; O -0.68 0.31 3.19; Zn 0.92 3.00 1.42; Zn -1.21 3.24 0.36", "H's_wavenumbers_cm⁻¹": [1485, 742, 575], "trapped_electrons'_Kohn–Sham_level_eV": {"r²SCAN": -0.23, "HSE06": -0.88, "DD-PBE0": -1.71, "HISS": -1.43, "HSE06, relaxed": -0.93}, "formation_energy_eV": {"r²SCAN": 5.2, "HSE06": 5.0, "DD-PBE0": 4.68, "HISS": 5.16, "HSE06, relaxed": 4.96}, "of_which_the_images'_correction_in_r²SCAN_eV": 0.09, "to_add_for_a_free_energy_eV": {"note": "Those two gases can't be in equilibrium together. In H₂, water sets a far lower potential for O, which wasn't calculated."}}], "level_(+1/−1)_from_the_conduction_edge_eV": {"r²SCAN": 1.06, "HSE06": 0.89, "DD-PBE0": 0.51, "HISS": 0.61, "HSE06, relaxed": 0.86}, "stable_charge_at_the_conduction_edge,_before_any_hop": {"r²SCAN": "+1", "HSE06": "+1", "DD-PBE0": "+1", "HISS": "+1", "HSE06, relaxed": "+1"}, "those_methods_agree_on_it": true, "formation_energy_of_this_site's_vacancy_with_no_H,_before_any_settling_elsewhere,_by_charge_eV": {"+2": {"r²SCAN": 3.35, "HSE06": 3.62, "DD-PBE0": 4.42, "HISS": 4.61, "HSE06, relaxed": 3.65}, "0": {"r²SCAN": 3.8, "HSE06": 3.65, "DD-PBE0": 3.71, "HISS": 4.1, "HSE06, relaxed": 3.64}}, "energy_of_filling_it_from_H₂,_for_each_H,_with_electrons_at_the_conduction_edge_eV": {"from charge 0 to +1": {"r²SCAN": -0.72, "HSE06": -0.42, "DD-PBE0": -0.05, "HISS": -0.16, "HSE06, relaxed": -0.39}, "from charge +2 to +1": {"r²SCAN": -0.28, "HSE06": -0.39, "DD-PBE0": -0.77, "HISS": -0.67, "HSE06, relaxed": -0.4}}, "notes": ["At charge 0, in r²SCAN, the highest filled level lies over the conduction edge or within 0.6 eV of it, so in a larger cell the band may take its electrons.", "At charge −1, in r²SCAN, the highest filled level lies over the conduction edge or within 0.3 eV of it, so in a larger cell the band may take its electrons.", "At charge −1, a start whose charge was trapped further off, and so doesn't count as this defect's, lay 0.7 eV lower in the search.", "At charge −1, a start in which the vacancy or its H went to another place or bonding lay 0.4 eV lower in the search.", "At charge −1, the film doesn't go back once the defect is undone, but in r²SCAN stays 0.43 eV over where it began."], "note_on_the_runs": "A run of rough relaxations has up to four, with the time of all and the steps of the longest.", "run_times": ["rough r²SCAN relaxations of a search, in our DFT code, 19 runs (156 atoms): 58 to 633 s each on 8 vCPUs (AMD EPYC, Intel Xeon).", "relaxations with a learned potential, and not DFT, 2 runs (156 atoms): 3 to 7 s each on one shared H100.", "rough r²SCAN relaxations of a search, in our DFT code, 56 runs (156 atoms): 113 to 4,942 s each on 4 vCPUs (AMD EPYC, AMD EPYC 9755, Intel Xeon).", "r²SCAN relaxation and single point, in our DFT code, 6 runs (156 atoms): 177 to 679 s each on 8 vCPUs (AMD EPYC, AMD EPYC 9755, Intel Xeon).", "single points in HSE06, DD-PBE0, HISS, with the search for lower states, in our DFT code, 3 runs (156 atoms): 37 to 198 s each on one H100.", "HSE06 relaxation and single point, in our DFT code, 3 runs (156 atoms): 23 to 64 s each on one H100.", "single points in HSE06, DD-PBE0, HISS, with the search for lower states, in our DFT code, 2 runs (156 atoms): 35 to 49 s each on one H200.", "HSE06 relaxation and single point, in our DFT code, 2 runs (156 atoms): 19 to 33 s each on one H200.", "r²SCAN force constants by finite differences, in our DFT code, 3 runs (156 atoms): 195 to 308 s each on 8 vCPUs (AMD EPYC, AMD EPYC 9755, Intel Xeon).", "the molecule O₂ in each method, in our DFT code (2 atoms): 50 s on one H200.", "the molecule H₂ in each method, in our DFT code (2 atoms): 51 s on one H200.", "rough r²SCAN relaxations of a search, in our DFT code (156 atoms): 11 s on one H200.", "r²SCAN relaxation and single point, in our DFT code (156 atoms): 15 s on one H200.", "single points in r²SCAN, HSE06, DD-PBE0, HISS, with the search for lower states, in our DFT code (156 atoms): 98 s on one H200.", "single points in HSE06, with the search for lower states, in our DFT code (156 atoms): 32 s on one H200."]}